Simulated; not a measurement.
{"formula": "TaFeCoPt", "space_group": "Pmmm", "property": "magnetocrystalline anisotropy and orbital moments", "method": {"name": "r²SCAN with spin–orbit coupling, in the projected form, by second variation, summed by tetrahedra", "program": "dft", "known_error": "On 20 ferromagnetic metals in our tests, given their measured structures and orders, it had the measured easy direction for 16 and the anisotropy constant within a factor of two for 10, but another order can reverse its sign. r²SCAN has no unique form for spins that can tilt. On 60 random magnets with small cells, in the DFT code but with smearing, older PAW data and coarser k-meshes, the spin–orbit part in its multicollinear form, which we trust less, differed from the projected form's by a median of 21%, and had the other sign for 6. In the projected form, second variation came within 10% of self-consistent runs for 56 of the 58 of those that had both."}, "notes": ["The anisotropy field is 2K/M, the magnetic hardness is √(K/μ₀M²), and the bound on the energy product is for a coercivity as large as that field.", "The anisotropy is for 0 K, and includes the dipolar energy. We haven't tested the orbital moments against measurements.", "The remaining notes are on the crystal's structure and ground state.", "r²SCAN puts the magnetic metals Cr, Fe and Co too low in energy beside many of their compounds, so one that has been made can seem unstable, most of all where that element is among its competing phases.", "r²SCAN can give a metal moments that are too large, or that the real one lacks, and can choose the wrong order."], "caution": "Some of these results are doubtful; see the notes after them.", "values": {"anisotropy_constant_MJ_per_m3": 0.42, "anisotropy_energy_meV_per_magnetic_atom": 0.07, "easy_axis": "b", "hard_axis": "c", "direction_is_clear_of_the_k_point_error": true, "anisotropy_field_T": 2.5, "magnetic_hardness_parameter": 1.72, "bound_on_the_energy_product_kJ_per_m3": 35, "spin_magnetisation_T": 0.42, "orbital_moments_μB": {"spins along b": {"Ta": -0.031, "Fe": 0.073, "Co": 0.002}, "spins along a": {"Ta": -0.043, "Fe": 0.049, "Co": 0.018}}}, "structure": {"cell": {"a": 3.671, "b": 3.793, "c": 3.862}, "sites": [["Ta", "1a", 0, 0, 0], ["Fe", "1d", 0.5, 0, 0.5], ["Co", "1f", 0.5, 0.5, 0], ["Pt", "1g", 0, 0.5, 0.5]], "relaxed_in": "r²SCAN", "starting_structure": "a calculated one from the Alexandria database"}, "ground_state": {"method": "r²SCAN", "program": "dft", "energy_above_hull_meV_per_atom": 150, "magnetic_order": "ferromagnetic"}, "notes_on_the_results": {"notes": ["Spin–orbit coupling is added to the collinear state by second variation. In r²SCAN the spin moments within atomic spheres are Ta −0.46, Fe 2.31, Co 0.57 μB. The magnetic atoms are taken to be those of Fe and Co.", "The easiest direction is b. Spins along a cost 0.070 meV per magnetic atom more, and along c, the hardest, 0.615. The barrier between the first two is K = 0.42 MJ/m³, to within about 0.17 from the k-points and how they are summed.", "In meV per magnetic atom, the energy along a less that along b is made of +0.094 from spin–orbit coupling in second variation with smearing, −0.038 from removing the smearing and +0.015 from the dipolar fields between the atoms (without a sample's shape). Half the change in each element's spin–orbit energy is Ta −0.604, Fe +0.093, Co −0.030, Pt +0.576. That splits what two elements cause together equally between them, and would add up to the first part if second order were exact.", "Orbital moments are means over a site's atoms, projected on orthogonalised (Löwdin) atomic orbitals, in second variation, and positive where parallel to the atom's spin.", "The elements' parts nearly cancel, so second variation may be far off a self-consistent result.", "The dipolar part is summed over the spin density of the run without spin–orbit coupling. It leaves out each atom's field on itself, taking an atom to be all the points that lie nearest to it. With touching spheres as the atoms, it would be +0.016 meV per magnetic atom, in place of +0.015.", "In its projected form, r²SCAN sees the spin density only along the direction that is being tested, so a tilt of the spins away from that direction has no exchange field.", "The finest k-mesh has 18,522 points. The directions' energies are summed on it by tetrahedra, which have no smearing but converge more slowly with the k-mesh. The density, the spin and orbital moments and the elements' shares have a Gaussian smearing of 0.1 eV. The PAW data and the cutoff, of 627 eV, are the defaults of the DFT code."]}, "run_times": {"this_property": ["r²SCAN single point (4 atoms, 686 k-points, spin-polarised): 18 s on 4 vCPUs (Intel Xeon).", "NumPy and SciPy, dipolar sum over the spin density: 1 s on 4 vCPUs (Intel Xeon).", "r²SCAN single point with force-theorem magnetic anisotropy, continued from the converged state, 2 runs (4 atoms, 686 k-points, spin-polarised): 1.9 min (5,488-point k-mesh for the non-self-consistent bands) and 4.6 min (18,522-point k-mesh for the non-self-consistent bands) on 4 vCPUs (Intel Xeon).", "Together these used 27 vCPU-minutes."]}}